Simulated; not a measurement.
{"formula": "SrCu2", "space_group": "C2/m", "property": "relaxed structure and formation energy", "method": {"name": "r²SCAN", "program": "dft", "known_error": "On alloys and other crystals with few anions or none in our tests, it missed measured formation enthalpies by 0.05 eV per atom and volumes by 1.5% on average. Its competing phases and elements may have used any of our builds. Put on one zero, their energies agreed within 0.13 meV per atom in nine of ten, but about one magnetic run in fifty ended in another state."}, "notes": ["A learned potential took the relaxation's first steps, and DFT finished it. No distortion of lower symmetry was looked for, except any that an order of spins or orbitals brings, so the crystal may be unstable against one.", "The hull is built from a list of measured and predicted phases of these elements, in the same method. Most of those were relaxed by a learned potential and then loosely by DFT, which in a few left the potential's cell as it was.", "In our tests the cohesive energies of 22 transition metals missed by 0.4 eV per atom on average, and a compound carries its elements' errors in proportion.", "The states at the Fermi level are averaged over about 0.1 eV.", "A label such as Cu1 counts that element's sites, in the structure's order.", "The formation energy is relative to fcc Sr (ferromagnetic in r²SCAN, unlike the real metal; the moments lower that metal by about 8 meV per Sr atom) and fcc Cu."], "values": {"formation_energy_eV_per_atom": -0.005, "energy_above_hull_meV_per_atom": 62, "cohesive_energy_eV_per_atom": 3.2, "band_gap_eV": 0.0, "states_at_fermi_level_per_eV_per_atom": 0.49, "unenhanced_sommerfeld_coefficient_mJ_per_K2_per_mol_of_atoms": 1.15, "density_g_per_cm3": 5.52, "volume_Å3_per_atom": 21.54, "magnetic_order": "none", "dimensions_of_bonding": 3, "is_polar": false, "nearest_neighbours_Å": {"Cu–Cu": 2.45, "Sr–Cu": 3.03}, "neighbours": {"Sr": "11 Cu at 3.03 to 3.60 Å and 6 Sr at 3.56 to 4.11 Å [1 more Cu at 3.97 Å]", "Cu1": "5 Cu (1 at 2.45, 2 at 2.46 and 2 at 2.66 Å) and 6 Sr at 3.03 to 3.60 Å", "Cu2": "4 Cu (1 at 2.45, 2 at 2.46 and 1 at 2.53 Å) and 5 Sr (2 at 3.10, 2 at 3.17 and 1 at 3.22 Å)"}, "lowest_mixture_of_other_formulas": [{"formula": "SrCu3", "space_group": "R-3m", "share_of_atoms": 0.667, "formation_energy_eV_per_atom": -0.062, "structure_is_from": "OQMD"}, {"formula": "SrCu", "space_group": "P6_3/mmc", "share_of_atoms": 0.333, "formation_energy_eV_per_atom": -0.076, "structure_is_from": "the Materials Project"}], "energy_above_that_mixture_meV_per_atom": 62}, "structure": {"cell": {"a": 11.063, "b": 4.111, "c": 7.238, "beta": 128.28}, "sites": [["Sr", "4i", 0.062, 0, 0.2929], ["Cu", "4i", 0.2732, 0, 0.9091], ["Cu", "4i", 0.3615, 0, 0.3141]], "relaxed_in": "r²SCAN", "before_relaxation": {"source": "a calculated one from the Alexandria database", "space_group": "C2/m", "cell": {"a": 11.123, "b": 4.088, "c": 7.34, "beta": 127.57}, "sites": [["Sr", "4i", 0.0621, 0, 0.2926], ["Cu", "4i", 0.2783, 0, 0.9124], ["Cu", "4i", 0.3619, 0, 0.3171]]}}, "notes_on_the_results": {"notes": ["Another structure of this formula, one from Alexandria in space group P6/mmm, lies 27 meV per atom below the crystal. That structure has a formation energy of −0.032 eV per atom and 22.0 Å³ per atom, and is listed with 3 atoms in its primitive cell. On its own mesh of k-points, that structure's gap is zero in r²SCAN.", "No lower state came from starting with parallel spins."]}, "run_times": {"relaxation_and_ground_state": ["The learned potential PET-MAD, first guess at the structure, which DFT may not use (6 atoms): 8 s on 4 vCPUs (AMD EPYC).", "r²SCAN single point, 5 runs (6 atoms): from 12 s (72 k-points, spin-polarised) to 57 s (288 k-points, spin-polarised, light settings) on 4 vCPUs, summing to 2.5 min.", "r²SCAN relaxation, 2 runs (6 atoms, 4 steps): 6 s (360 k-points) and 14 s (672 k-points) on 16 vCPUs.", "r²SCAN single point with band energies (6 atoms, 360 k-points, bands at 477 k-points): 12 s on 16 vCPUs (Intel Xeon).", "Together these used 19 vCPU-minutes."]}}